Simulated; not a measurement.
{"formula": "CeBeSc2N4", "space_group": "Cmcm", "property": "relaxed structure and formation energy", "method": {"name": "r²SCAN", "program": "dft", "known_error": "On compounds other than oxides and halides in our tests, it missed measured formation enthalpies by 0.06 eV per atom and volumes by 1.6% on average. Its competing phases and elements may have used any of our builds. Put on one zero, their energies agreed within 0.13 meV per atom in nine of ten, but about one magnetic run in fifty ended in another state."}, "notes": ["A learned potential took the relaxation's first steps, and DFT finished it. No distortion of lower symmetry was looked for, except any that an order of spins or orbitals brings, so the crystal may be unstable against one.", "The hull is built from a list of measured and predicted phases of these elements, in the same method. Most of those were relaxed by a learned potential and then loosely by DFT, which in a few left the potential's cell as it was.", "In our tests the cohesive energies of 22 transition metals missed by 0.4 eV per atom on average, and a compound carries its elements' errors in proportion.", "A label such as N1 counts that element's sites, in the structure's order.", "Our list of phases has no other structure of this formula, so none was compared."], "caution": "Some of these results are doubtful; see the notes after them.", "structure": {"cell": {"a": 3.196, "b": 10.526, "c": 10.724}, "sites": [["Ce", "4c", 0, 0.1029, 0.25], ["Be", "4c", 0, 0.8294, 0.25], ["Sc", "8f", 0, 0.3678, 0.0505], ["N", "4a", 0, 0, 0], ["N", "4c", 0, 0.4307, 0.25], ["N", "8f", 0, 0.2674, 0.6249]], "relaxed_in": "r²SCAN", "before_relaxation": {"source": "a calculated one from the Alexandria database", "space_group": "Cmcm", "cell": {"a": 3.207, "b": 10.557, "c": 10.767}, "sites": [["Ce", "4c", 0, 0.1031, 0.25], ["Be", "4c", 0, 0.8301, 0.25], ["Sc", "8f", 0, 0.3677, 0.0505], ["N", "4a", 0, 0, 0], ["N", "4c", 0, 0.4309, 0.25], ["N", "8f", 0, 0.2676, 0.625]]}}, "values": {"formation_energy_eV_per_atom": -1.775, "energy_above_hull_meV_per_atom": 31, "cohesive_energy_eV_per_atom": 6.15, "band_gap_eV": 0.46, "gap_is_direct": false, "least_direct_gap_eV": 0.68, "density_g_per_cm3": 5.43, "volume_Å3_per_atom": 11.27, "magnetic_order": "none", "dimensions_of_bonding": 3, "is_polar": false, "nearest_neighbours_Å": {"Be–N": 1.68, "Sc–N": 2.16, "Ce–N": 2.42}, "neighbours": {"Ce": "8 N (2 at 2.42, 4 at 2.49 and 2 at 2.89 Å), 3 Be (2 at 2.87 and 1 at 2.88 Å), 2 Ce at 3.20 Å and 10 Sc (2 at 3.51, 4 at 3.61 and 4 at 3.64 Å) [1 more N at 3.45 Å]", "Be": "4 N (2 at 1.68 and 2 at 1.92 Å, the nearest two 106° apart) [BeN₄ tetrahedron, uneven bonds, angles 106 to 113°]", "Sc": "6 N at 2.16 to 2.28 Å, 2 Be at 2.70 Å, 5 Sc (1 at 2.99, 2 at 3.14 and 2 at 3.20 Å) and 5 Ce (1 at 3.51, 2 at 3.61 and 2 at 3.64 Å) [ScN₆ octahedron, angles 81 to 96°]", "N1": "4 Sc at 2.19 Å and 2 Ce at 2.89 Å", "N2": "2 Be at 1.92 Å (113° apart), 2 Sc at 2.24 Å and 2 Ce at 2.42 Å", "N3": "1 Be at 1.68 Å, 3 Sc (1 at 2.16 and 2 at 2.28 Å) and 2 Ce at 2.49 Å"}, "shortest_distances_of_other_pairs_Å": {"Be–Be": 3.2}, "lowest_mixture_of_other_formulas": [{"formula": "ScN", "space_group": "Fm-3m", "share_of_atoms": 0.5, "formation_energy_eV_per_atom": -2.18, "structure_is_from": "the Materials Project"}, {"formula": "Ce3N4", "space_group": "R-3m", "share_of_atoms": 0.292, "formation_energy_eV_per_atom": -1.582, "structure_is_by_analogy": true}, {"formula": "Be3N2", "space_group": "Ia-3", "share_of_atoms": 0.208, "formation_energy_eV_per_atom": -1.219, "structure_is_from": "the Materials Project"}], "energy_above_that_mixture_meV_per_atom": 31}, "notes_on_the_results": {"notes": ["With a gap as narrow as this crystal's, r²SCAN can put the wrong valley lowest, as it does in Ge.", "Through its 8 N, Ce shares faces with 2 Ce, edges with 3 Be and 10 Sc, and corners with 2 Ce, 2 Be and 4 Sc. Through its 4 N, Be shares edges with 3 Ce and 4 Sc, and corners with 2 Ce, 2 Be (Be–N–Be 113°) and 2 Sc. Through its 6 N, Sc shares edges with 5 Ce, 2 Be and 5 Sc, and corners with 2 Ce, 1 Be and 3 Sc (Sc–N–Sc 146 to 180°).", "The formation energy is relative to fcc Ce, hcp Be, hcp Sc (ferromagnetic in r²SCAN, unlike the real metal; the moments lower that metal by about 40 meV per Sc atom) and N₂ molecules.", "No moments survive from a start with parallel spins.", "The band gap is indirect, from Γ to the zone-boundary point k = (0, 1, 0). The least direct gap lies at Γ. Here k is in the reciprocal axes of the conventional cell.", "In r²SCAN, a gap as narrow as this crystal's is often half the real one, or less."]}, "run_times": {"relaxation_and_ground_state": ["The learned potential PET-MAD, first guess at the structure, which DFT may not use (16 atoms): 15 s on 4 vCPUs (Intel Xeon).", "r²SCAN single point, 3 runs (16 atoms): from 24 s (240 k-points) to 43 s (320 k-points) on 4 vCPUs (Intel Xeon), summing to 1.7 min.", "r²SCAN relaxation (16 atoms, 96 k-points, 6 steps): 9 s on 16 vCPUs (Intel Xeon).", "r²SCAN single point with band energies (16 atoms, 180 k-points, bands at 124 k-points): 12 s on 16 vCPUs (Intel Xeon).", "r²SCAN single point with band energies (16 atoms, 180 k-points, bands at 8 k-points): 26 s on 4 vCPUs (Intel Xeon).", "Together these used 15 vCPU-minutes."]}}